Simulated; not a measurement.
{"formula": "BaInGaF6", "space_group": "P3m1", "property": "point defect", "of": {"defect": "V on Ga's site"}, "method": {"name": "r²SCAN supercell at one k-point, searched from several starting structures in PBEsol, corrected for its size, and set against HSE06's band edges", "program": "VASP 6.6.1, with our DFT code for the band edges and the permittivity, and pydefect 0.10.1 for the correction", "known_error": "Twenty-nine levels of Ti to Cu, nearly all in tetrahedral semiconductors, were 0.2 eV from measured ones on average, but both in gaps of over 3.5 eV were 0.8 too high; formation energies were 0.5 eV off for Schottky and Frenkel pairs, nearly all in halides, and a like calculation of neutral oxygen vacancies was 0.8 eV off."}, "notes": ["Charges from +3 to −4 were calculated, in a supercell of 54 atoms whose images lie 9.9 Å apart. There, at one mean-value k-point, away from Γ, VASP relaxed 43 defect structures with PBEsol, and then, with r²SCAN, the best at each charge that the defect held. A relaxation stops, often at its first step in the second functional, once it is predicted to gain under 4 meV more in the first or 8 meV in the second, and that gain is counted. One that runs out of steps may have up to 50 meV left. The size correction (after Kumagai and Oba) uses a static permittivity of 19 to 29 by axis.", "Only the nearest neighbours are listed, so longer bonds may be left out.", "The remaining notes are on the crystal's structure and ground state.", "The gap of a halide in r²SCAN is typically 25 to 35% too narrow, by our tests."], "caution": "Some of these results are doubtful; see the notes after them.", "values": {"stable_charges": null, "transition_levels": null, "formation_energy_with_fermi_level_at_valence_band_top_eV": null, "formation_energy_with_fermi_level_in_mid_gap_eV": null}, "structure": {"cell": {"a": 5.736, "c": 4.709}, "sites": [["Ba", "1a", 0, 0, 0], ["In", "1b", "1/3", "2/3", 0.4682], ["Ga", "1c", "2/3", "1/3", 0.6732], ["F", "3d", 0.5093, 0.4907, 0.9032], ["F", "3d", 0.8302, 0.1698, 0.4653]], "relaxed_in": "r²SCAN", "starting_structure": "a calculated one from the Alexandria database"}, "ground_state": {"method": "r²SCAN", "program": "our DFT code", "energy_above_hull_meV_per_atom": 43, "magnetic_order": "none"}, "notes_on_the_results": {"notes": ["The band edges are HSE06's, by our DFT code, 4.8 eV apart. Aligned by the mean electrostatic potential, HSE06's valence-band top lies 0.38 eV below r²SCAN's, and its conduction-band bottom 0.28 eV above r²SCAN's, whose gap is 4.15 eV with the supercell's settings. Unless it is said below, a deep level stays put while those edges move, so its depth changes by that edge's shift.", "The defect's levels aren't settled, since at a charge of +3 and −4 the whole cell rearranged. Started from the same rearrangement, the perfect supercell gains nothing that matters in PBEsol, so the rearrangement is the defect's own, and reaches too far for this cell.", "The study goes on without counting those runs of the defect, so none of the numbers below is settled. That leaves no calculated state at a charge of −4, though one there may be stable. It may lie far lower, so any formation energy below may be far too high, and any charge beyond those that were calculated is a guess. As the Fermi level rises through the gap, the defect's charge goes from +3 to 0, then −1, then −3. (+3/0) lies 0.91 eV above the valence-band top and 3.90 eV below the conduction-band bottom. It takes more than one electron at once (negative U), and there the charge +2 lies 0.14 eV higher and +1 lies 0.03 eV higher. (0/−1) lies 2.55 eV above the valence-band top and 2.27 eV below the conduction-band bottom. (−1/−3) lies 3.20 eV above the valence-band top and 1.61 eV below the conduction-band bottom. It takes more than one electron at once (negative U), and there the charge −2 lies 0.79 eV higher.", "At a charge of +3, with five unpaired electrons and 44% of the atoms' spin on one V, it has 6 F at 1.91 to 2.02 Å, where Ga had 6 F at 1.90 Å. At a charge of 0, with two unpaired electrons and 97% of the atoms' spin on one V, it has 6 F at 1.95 Å, where Ga had 6 F at 1.90 Å. At a charge of −1, with three unpaired electrons and 97% of the atoms' spin on one V, it has 6 F at 2.07 Å, where Ga had 6 F at 1.90 Å. At a charge of −3, with three unpaired electrons and 97% of the atoms' spin on one V, it has 6 F at 2.04 to 2.09 Å, where Ga had 6 F at 1.90 Å, and 2 F atoms have moved 0.8 Å off their sites.", "Formation energy, not settled: 0.05 eV with the Fermi level in mid-gap (−2.69 eV at the valence-band top and −5.44 eV at the conduction-band bottom), under the conditions of growth that favour the defect most, with chemical potentials, counted from the elements at 0 K, of −1.92 eV for V and −0.51 eV for Ga, in equilibrium with solid BaGaF₅ from the Materials Project and solid BaVF₅ (structure by analogy). Where the energy is below zero, the defect would form until it had moved the Fermi level. These energies put the crystal 43 meV per atom above its competing phases of other formulas, so it is taken as level with them, which narrows the chemical potentials' range or fixes them.", "At a charge of −1 the defect can capture a hole from the valence-band top, which frees 2.55 eV. Its luminescence isn't settled, since its levels aren't, so these numbers are only for information. The atoms then move, by 4.0 amu^½ Å in mass-weighted distance, and give 1.63 eV to phonons, so the emission peaks at 0.92 eV. Of that relaxation, 0.63 eV is the correction for the cell's size, mostly for the ions' polarisation beyond it. The motion and its forces are only those within the cell. By the forces that set off that motion, the phonons' mean energy is 43 meV, and so the Huang–Rhys factor is 38. That makes the band 0.62 eV wide at half its height in the cold, and 0.75 eV at 300 K. The two states' parabolas cross 0.13 eV up, which is the classical barrier to capture without light. Any error in HSE06's gap passes into these energies.", "At a charge of +3, −2 and −4 at least one starting structure didn't settle, or rearranged the whole cell, and is left out. Where V has a partly filled d or f shell, its levels are less sure, since r²SCAN misplaces such a shell.", "These further numbers aren't settled. Another state at a charge of +3 isn't counted, since the whole cell rearranged. If it is counted, then by r²SCAN's own states, at +3, +2, +1, 0, −1, −2 and −3, (+3/0) lies 1.19 eV above the valence-band top."]}, "run_times": {"this_property": ["Our DFT code, r²SCAN single point (9 atoms, 80 k-points): 8 s on 4 vCPUs (Intel Xeon).", "Our DFT code, HSE06 single point (9 atoms, 48 k-points): 15 s on 16 vCPUs (Intel Xeon).", "Our DFT code, r²SCAN single point with band energies (9 atoms, 150 k-points, bands at 4 k-points): 9 s on 4 vCPUs (Intel Xeon).", "Our DFT code, r²SCAN DFPT Γ-point phonons, permittivity and Born charges with their ground state (9 atoms, 80 k-points, further k-points of its own for the field's response): 34 s on 16 vCPUs (Intel Xeon).", "pydefect, finite-size charge corrections, 49 runs: 1 to 3 s each on 4 vCPUs, summing to 1.8 min.", "Its runs, timed or not, include those on the perfect crystal, and any on an element, but not those behind its hull of competing phases."]}}